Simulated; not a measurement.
{"formula": "La3Ag3Zn", "space_group": "C2/m", "property": "electric field gradients and quadrupole couplings", "method": {"name": "r²SCAN", "program": "dft", "known_error": "These runs use the DFT code's usual PAW data, as the ground state did."}, "notes": ["The gradients are for atoms at rest. Vzz is the tensor's principal value of largest size. A coupling is the size of eQVzz/h, for the isotope's tabulated quadrupole moment Q (Stone, IAEA, INDC(NDS)-0833, 2021). A site's number counts its element's sites in the structure's order.", "The gradients are those of the magnetic state, whose order, uneven filling of the orbitals or slight distortion can give a site a gradient or an asymmetry that the structure's symmetry forbids. Where it makes a site's atoms differ, the largest is given. An NQR line leaves out the hyperfine field of that order, which would split it."], "caution": "Some of these results are doubtful; see the notes after them.", "values": {"sites": {"La1": {"Vzz_1e21_V_per_m2": 5.84, "asymmetry": 0.74, "Vzz_axis": "at 71° to its shortest bond (to Zn)", "isotope": "139La", "quadrupole_coupling_size_MHz": 29.1, "highest_NQR_line_MHz": 5.87}, "La2": {"Vzz_1e21_V_per_m2": 7.37, "asymmetry": 0.03, "Vzz_axis": "towards a neighbouring Ag", "isotope": "139La", "quadrupole_coupling_size_MHz": 36.7, "highest_NQR_line_MHz": 7.87}, "La3": {"Vzz_1e21_V_per_m2": 7.46, "asymmetry": 0.27, "Vzz_axis": "along a (towards a neighbouring Ag)", "isotope": "139La", "quadrupole_coupling_size_MHz": 37.1, "highest_NQR_line_MHz": 7.9}, "Ag1": {"Vzz_1e21_V_per_m2": 5.99, "asymmetry": 0.2}, "Ag2": {"Vzz_1e21_V_per_m2": -8.53, "asymmetry": 0.37}, "Ag3": {"Vzz_1e21_V_per_m2": -9.05, "asymmetry": 0.36}, "Zn": {"Vzz_1e21_V_per_m2": 4.13, "asymmetry": 0.31, "isotope": "67Zn", "quadrupole_coupling_size_MHz": 12.2, "highest_NQR_line_MHz": 3.59}}}, "structure": {"cell": {"a": 10.982, "b": 4.52, "c": 15.818, "beta": 108.08}, "sites": [["La", "4i", 0.0448, 0, 0.3942], ["La", "4i", 0.1045, 0, 0.9199], ["La", "4i", 0.2521, 0, 0.2368], ["Ag", "4i", 0.3625, 0, 0.4562], ["Ag", "4i", 0.3917, 0, 0.9216], ["Ag", "4i", 0.4573, 0, 0.7607], ["Zn", "4i", 0.2519, 0, 0.6064]], "relaxed_in": "r²SCAN", "starting_structure": "a calculated one from the Alexandria database"}, "ground_state": {"method": "r²SCAN", "program": "dft", "energy_above_hull_meV_per_atom": 26, "magnetic_order": "ferromagnetic", "kind_of_order_is_decided_in_this_method": false}, "notes_on_the_results": {"notes": ["At Ag1, Ag2, Ag3 and Zn, a coarser mesh of k-points may change the gradient by up to a quarter, or by 0.04 × 10²¹ V/m² where it is small.", "The remaining notes are on the crystal's structure and ground state.", "The magnetic order is undecided, since a rougher run with opposed spins, which are slight within the atomic spheres, ended near or below parallel spins and wasn't followed up. DFT often gives a metal weak moments that the real one lacks, so this one's may not be real."]}, "run_times": {"this_property": ["r²SCAN single point with electric field gradients (14 atoms, 540 k-points, spin-polarised): 9.1 min on 16 vCPUs (Intel Xeon).", "r²SCAN single point with electric field gradients on a coarser k-mesh as a check (14 atoms, 288 k-points, spin-polarised): 11 min on 16 vCPUs (Intel Xeon).", "Together these used 5.3 vCPU-hours."]}}